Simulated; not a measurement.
{"formula": "Ca2Pt2ZnSn3", "space_group": "Cm", "property": "orbital make-up of the electronic states", "method": {"name": "r²SCAN, with Löwdin's projections of the states", "program": "our DFT code", "known_error": "In our tests on 61 crystals, our DFT code and VASP agreed within 0.05 eV on a centre and 1 point on a share nine times in ten, but another choice of orbitals often changes a share by 10 to 60% of itself, and typically moves a centre by 0.1 eV, or by 0.3 for an early metal's d and 0.7 for a metal's p."}, "notes": ["Our DFT code projects the states on free atoms' orbitals, made orthogonal by Löwdin's method, and our own script averages over energy, so counts and shares are approximate.", "A shell's centre is the mean energy of the middle 80% of its filled states, over all its element's atoms, and its marks are the means around their 10% and 90% points. Its count includes its share of the bonds, so a formally empty shell has one too.", "In our tests against measurement (in arXiv:1505.05245 and arXiv:2007.11150), r²SCAN put the d states of Zn and Cd 1.6 to 3.2 eV too high.", "Energies are from the Fermi level, and states are counted down to −12 eV, or −17 for Zn 3d, Sn 5s and Sn 5p. A shell may have gaps between its marks, so its centre is a mean and needn't be a level. Weight in a distant band can pull a mark far out, and the centre too.", "Densities of states are of both spins, and are converged to about 5%, except beside narrow peaks and in dips. Those at the Fermi level are averaged over about 0.1 eV, so beside a steep edge they take in its tail.", "The rest of the states lies in shells that aren't named, such as most elements' outer s, or in no orbital, as between the atoms. Most metals' empty p shells aren't projected on, so their neighbours' counts and shares take in part of that weight.", "The empty d shell of Ca is projected on for the shares, and not for the counts.", "The d shell of Ca is wide enough to take in part of the neighbours' states, so its weight at the Fermi level can be too high.", "These states are calculated without spin–orbit coupling, which would split Pt 5d and Sn 5p."], "structure": {"cell": {"a": 10.742, "b": 4.397, "c": 7.369, "beta": 90.26}, "sites": [["Ca", "2a", 0, 0, 0], ["Ca", "2a", 0.1432, 0, 0.4733], ["Pt", "2a", 0.2771, 0, 0.9972], ["Pt", "2a", 0.8572, 0, 0.4946], ["Zn", "2a", 0.7217, 0, 0.1906], ["Sn", "2a", 0.429, 0, 0.6981], ["Sn", "2a", 0.4301, 0, 0.2898], ["Sn", "2a", 0.7071, 0, 0.7992]], "relaxed_in": "r²SCAN", "starting_structure": "a calculated one from the Open Quantum Materials Database"}, "values": {"filled_shells": {"Pt 5d": {"electrons_per_atom": 9.2, "centre_eV": -3.64, "lower_mark_eV": -5.2, "upper_mark_eV": -2.1}, "Zn 3d": {"electrons_per_atom": 10.0, "centre_eV": -7.32, "lower_mark_eV": -7.5, "upper_mark_eV": -7.1}, "Sn 5s": {"electrons_per_atom": 1.6, "centre_eV": -7.72, "lower_mark_eV": -10.1, "upper_mark_eV": -2.4}, "Sn 5p": {"electrons_per_atom": 3.1, "centre_eV": -3.24, "lower_mark_eV": -6.8, "upper_mark_eV": -0.7}}, "states_at_the_fermi_level_per_eV_per_atom": 0.3, "mean_states_per_eV_per_atom_in_ranges_from_the_fermi_level": {"−1.5 to 0 eV": 0.42, "−0.3 to 0 eV": 0.33, "0 to 0.3 eV": 0.29, "0 to 1.5 eV": 0.31}, "shares_at_the_fermi_level_percent": {"Sn 5p": 39, "Ca 3d": 24, "Pt 5d": 13, "Sn 5s": 5, "the rest": 19}, "states_at_the_fermi_level_per_eV_per_atom_of_its_element": {"Ca 3d": 0.29, "Pt 5d": 0.15, "Zn 3d": 0.008, "Sn 5s": 0.039, "Sn 5p": 0.3}}, "ground_state": {"method": "r²SCAN", "program": "our DFT code", "energy_above_hull_meV_per_atom": 12, "magnetic_order": "none"}, "notes_on_the_results": {"notes": ["Within 1.5 eV of the Fermi level the density of states, per eV and atom and averaged over about 0.1 eV, is highest (0.56) at the lower end of that range. Within 1.5 eV of the Fermi level it is lowest (0.24) at +0.50 eV."]}, "run_times": {"this_property": ["Our DFT code, r²SCAN single point with density of states, 2 runs (8 atoms, 405 k-points, 2,304-point k-mesh for the density of states): 74 to 83 s each on 16 vCPUs (AMD EPYC).", "Of these, the runs added for the analysis of the shells (methods run: r²SCAN) used 20 vCPU-minutes.", "Of these, the runs added for the analysis of the Fermi level (methods run: r²SCAN) used 22 vCPU-minutes.", "A calculation may also rest on runs that weren't added for it."]}}